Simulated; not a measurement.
{"film": "amorphous In–Ga–Zn oxide (In:Ga:Zn = 2:1:2)", "defect": "an oxygen vacancy", "method": "Plane-wave PAW DFT in VASP 6.6.1, with the potentials In_d, Ga_d_GW, Zn, O and H, at 450 eV, in a periodic amorphous cell of about 72 metal atoms, made self-consistent at the one k-point (¼, ¼, ¼). Each run begins with a rough one in PBEsol, which in a charged cell gives a BRMIX warning, as it starts from neutral atoms. Every run is a single point at a structure that r²SCAN relaxed in our DFT code, in a cell that a learned potential had quenched. A defect's structure is a minimum from a search about one site. It needn't be the lowest there, nor its charge the stable one. The cell has one defect for about 100 O, and a uniform background cancels any charge. Its O are matched to the perfect film's by the least movement, which also names any vacant site, and a distance from the defect is from the nearest of that site and its H. r²SCAN and LAK are meta-GGAs, and HSE06 is a screened hybrid. A shift is a core electron's binding energy, as XPS sees it, less its element's mean in the perfect cell. An initial-state shift has no hole, and is that of the depth of r²SCAN's 1s level, for the metals too. A shift with the hole comes from the cost in total energy of taking an electron from one atom's O 1s, In 3d, Ga 2p or Zn 2p shell and out of the cell, while the valence electrons relax, without spin, and the atoms and the other core electrons are held. That cost less the 1s level's depth is set against its mean over eight O, or two atoms of that metal, drawn at random from the perfect cell, and the difference is added to the initial-state shift. A defect's cell is aligned with the perfect one on the levels of the half of the atoms that lie furthest from the defect. The atoms described are any hydroxyl's O, the nearest metal to any H on metal and, where electrons are trapped, the nearby metal or pair of metals whose spheres gain most s electrons in r²SCAN. Beside an H, those must also match the metals that hold the electrons in our DFT code. If that leaves no O or no metal, the most changed one is added, which is that within 4 Å whose 1s level the defect moves most, up or down. In, Ga and Zn count as bonded to O within 2.65, 2.35 and 2.5 Å, and to H within 2.45, 2.2 and 2.25, and H to O within 1.3.", "film's_making": "The film is modelled by 7 cubic, periodic and stoichiometric cells of 161 atoms, with no surface and no hydrogen of their own. A learned potential cooled each from a melt, at 10 K/ps from 1,900 to 700 K, at no pressure. 1 more of this film's cells was dropped for beginning to crystallise. r²SCAN relaxed the cells to zero pressure, though a cube keeps a shear stress of about 1 GPa, and aged them: it put a vacancy (neutral, and +2) or a proton at each O, or a hydride beside each metal atom, relaxed, undid that and relaxed again, and kept any form that was over 0.04 eV lower with no O–O or metal–metal bond. A wider search can still find lower ones. A sputtered or ALD film isn't made so, and its structure may differ.", "known_errors": "An initial-state shift can have the wrong sign beside a defect: in our first 450 or so defects, r²SCAN's hole added 0.4 to 1.0 eV at a hydroxyl, and took 0.3 to 1.0 eV from a metal with trapped electrons, 0.2 ± 0.1 from a hydride's metal and 0.1 ± 0.2 from an O beside a vacancy. Beside a charged defect that was alone, with no free carriers, the shifts would be roughly 0.2 eV higher for each positive charge and lower for each negative one, which can be 100% of them, and that isn't added. The few drawn atoms leave the zero of the shifts with a hole unsure by about 0.04 eV, or 8% of a shift of 0.5 eV. In five defects' cells, a cutoff of 600 eV or four k-points moved r²SCAN's shifts by at most 0.01 eV, or 2% of their mean size. Between gases, such shifts were within about 5% of those of PySCF with all electrons, though each metal had only two or three gases. No larger cell was tried, and no second code has repeated a film.", "lab_check": "Against hydroxyls' measured O 1s shifts in eight crystalline hydroxides and oxyhydroxides, r²SCAN's were 14% (0.16 eV) off on average, mostly too small, which passes our bar of 25%. LAK's and HSE06's were 12% off. In amorphous InGaZnO₄, ZnGa₂O₄ and ZnAl₂O₄, seven separations of O 1s from a metal's line, less the same in that metal's own oxide, were 92% (0.23 eV) off in r²SCAN, which misses that bar, though the sources themselves scatter by 0.1 to 0.3 eV. The shifts of metal–metal bonds in GaSe and InSe had the right sign and were 33% too small, but are too few for a test. No shift at a vacancy or a hydride was checked.", "series": "XPS shifts: oxygen vacancies in amorphous In–Ga–Zn oxide (In:Ga:Zn = 2:1:2)", "cell": {"name": "cell 6, site 137", "atoms_with_no_defect": "In28 Ga14 Zn28 O91", "side_Å": 12.82, "film's_density_g/cm³": 6.03}, "charge": "+2", "metals_about_the_vacant_site_in_the_perfect_film": "InGaZn2", "atoms_within_4_Å_of_the_defect_or_described_below,_by_their_numbers_in_this_cell,_xyz_in_Å": "the vacant site: 0.00 0.00 0.00; Ga 38: -2.03 -0.19 -0.34; O 124: -1.16 -0.06 -1.94; Zn 53: 0.09 -0.64 2.27; O 154: -1.77 -0.40 1.54; In 13: 0.77 -0.86 -2.31; O 133: 0.71 -2.38 -0.94; Zn 43: 2.16 1.77 -0.03; O 148: 1.56 -1.68 1.85; O 114: 1.81 0.94 -2.19; O 106: 0.56 2.88 -0.66; In 18: 2.49 -1.89 0.09; Zn 62: -1.32 2.91 -0.17; O 88: -2.78 1.52 -0.56; O 115: 3.22 0.05 -0.03; O 110: -0.05 1.03 3.27; O 127: -3.09 -1.70 -0.41; Zn 45: -1.91 1.30 2.85; O 74: 2.25 2.33 1.86; O 102: -2.18 2.82 1.67; In 26: 0.80 2.64 -2.89", "about_this_form": ["The film doesn't go back once this defect is undone, so its changes include a lasting rearrangement."], "atoms": [{"line": "O 1s of atom 154", "is": "the most changed O within 4 Å", "neighbours_(and_how_many_O_each_metal_has)": "Ga at 1.91 Å (4 O), Zn at 2.02 Å (4 O), Zn at 2.15 Å (4 O), In at 2.18 Å (5 O)", "from_the_defect_Å": 2.38, "in_the_perfect_film": "Ga at 1.98 Å (5 O), Zn at 2.00 Å (4 O), In at 2.10 Å (5 O), Zn at 2.13 Å (5 O)", "moved_from_there_Å": 0.34, "initial-state_shift_in_r²SCAN_eV": 1.15, "of_which_the_change_from_the_perfect_film_eV": 0.82, "shift_with_the_hole_eV": {"r²SCAN": 1.08, "LAK": 1.1, "HSE06": 1.15}}, {"line": "Zn 2p of atom 53", "is": "the most changed metal within 4 Å", "neighbours": "O at 1.85, 1.94, 2.02 and 2.04 Å; nearest metal Zn at 2.84 Å", "from_the_defect_Å": 2.36, "in_the_perfect_film": "O at 1.90, 2.00, 2.09, 2.13 and 2.23 Å; nearest metal Zn at 2.87 Å", "moved_from_there_Å": 0.27, "initial-state_shift_in_r²SCAN_eV": 0.25, "of_which_the_change_from_the_perfect_film_eV": 0.47, "shift_with_the_hole_eV": {"r²SCAN": 0.26, "LAK": 0.23, "HSE06": 0.29}}], "other_atoms_within_4_Å": {"columns": "the atom (and its neighbours), its distance from the defect in Å, its initial-state shift in r²SCAN, and the change in that from the perfect film, in eV", "rows": ["Ga 38 (4 O, was 5 O) 2.07 0.46 0.39", "O 124 (In2Ga, was In2Ga2) 2.26 -0.11 -0.29", "In 13 (5 O) 2.58 -0.30 -0.08", "O 133 (In2Zn, was In3Zn) 2.66 -0.36 0.09", "Zn 43 (5 O) 2.79 -0.09 0.17", "O 148 (In2Zn) 2.94 -0.53 0.18", "O 114 (In3Zn) 3.00 -0.04 0.22", "O 106 (In2Zn2) 3.01 -0.05 0.06", "In 18 (5 O, was 4 O) 3.13 -0.30 0.03", "Zn 62 (4 O) 3.19 0.41 0.08", "O 88 (In2GaZn) 3.22 0.57 -0.11", "O 115 (In2Zn) 3.22 -0.39 0.08", "O 110 (GaZn3) 3.43 0.15 0.15", "O 127 (InGa2) 3.55 0.51 0.63", "Zn 45 (4 O) 3.67 0.53 0.33", "O 74 (InGaZn) 3.73 -0.58 -0.04", "O 102 (InZn3) 3.93 0.30 -0.01", "In 26 (5 O) 4.00 0.06 0.02"]}, "initial-state_shifts_in_r²SCAN_of_the_cell's_90_O": {"mean_change_from_the_perfect_film_of_the_12_within_4_Å_eV": 0.15, "greatest_eV": {"here": 1.15, "at_the_same_sites_in_the_perfect_film": 0.73}, "number_over_+0.8_eV": {"here": 1, "at_the_same_sites_in_the_perfect_film": 0}}, "rough_addition_to_the_shifts_beside_the_defect_if_it_were_alone,_with_no_background_or_free_carriers,_as_a_point_charge_in_the_film's_calculated_static_permittivity_eV": 0.39, "mean_seconds_for_one_hole_on_16_vCPUs,_with_the_last_two_starting_from_r²SCAN's_orbitals": {"the start in PBEsol": 222, "r²SCAN": 396, "LAK": 488, "HSE06": 2438}, "run_times": ["r²SCAN ground state, with core levels and field gradients, in VASP, 2 runs (160 to 161 atoms): 481 to 669 s each on 16 vCPUs (AMD EPYC, Intel Xeon).", "single points with a core hole in r²SCAN, then LAK, then HSE06, in VASP, 2 runs (160 atoms): 3,417 to 3,671 s each on 16 vCPUs (AMD EPYC).", "LAK ground state, with core levels and field gradients, in VASP (160 atoms): 519 s on 16 vCPUs (AMD EPYC).", "HSE06 ground state, with core levels and field gradients, in VASP (160 atoms): 3,616 s on 16 vCPUs (AMD EPYC)."]}